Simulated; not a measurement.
{"material": "amorphous Hf₀.₉Al₀.₁O₁.₉₅ on 4H-SiC", "family": "amorphous insulators on GaN and silicon carbide", "design": {"channel": "4H-SiC", "host": "Hf", "guest": "Al", "share": 0.1, "nitrogen": 0}, "what": "one periodic stack of amorphous Hf₀.₉Al₀.₁O₁.₉₅ and 4H-SiC(0001), with two interfaces", "formula": "Al4Hf31C120H24O80Si120", "method": "Quenched from the melt with the learned potential PET-MAD, and partly relaxed in r²SCAN with the channel's inner planes held. The barriers use this stack's line-up, HSE06 edges for the channel, and dielectric-dependent PBE0 edges for the vibrating glass. The channel is two mirrored halves, whose backs are capped with hydrogen and face each other across a gap.", "check_against_measurements": {"summary": "Barriers for holes were compared with 18 photoemission values from three groups, mostly of simple oxides on GaN. A change of insulator within one group's values was 0.63 eV off, against 1.03 eV for predicting no change, but among the metal oxides alone it was hardly better than predicting no change. Barriers for electrons failed the same check (1.6 eV off, no better than no change), and oxynitrides, the interface's own dipole and the other properties are unchecked.", "properties": {"barrier for holes": {"bar": "missed, with an error in a change of 0.63 eV, where 0.5 was allowed and predicting no change gives 1.03", "least_change_taken_as_resolved": "0.65 eV"}}, "failed": {"barrier for electrons": "an error in a change of 1.63 eV, against a bar of 0.50 and 1.60 for predicting no change"}}, "known_limit": "Against 12 measured cases on GaN and SiC, ten of this method's conduction edges were within about 0.8 eV, as often high as low. MgO's was about 3 eV too low, and that of an oxide of Al and Ti 1.5 eV too high. So a change in the barrier for electrons between insulators was no better than predicting none.", "caveats": ["By our own rule, a cell is partly crystallised if its cations' strongest Bragg peak is over half a perfect crystal's. Glassy ones have 0.15 to 0.4 of it, and some lie between.", "The hybrid's gaps of these glasses can miss those of real films by about 2 eV either way. Silica's is 9.9 eV against a measured 8.9 (Afanas'ev and Stesmans, 2000), and MgO's barriers on GaN are 2.3 eV for holes and 0.1 for electrons, against a measured 1.2 and 2.8 (Supardan and colleagues, 2019)."], "against_photoemission": "This very pair wasn't compared. In the check's HfO₂ on 4H-SiC, the insulator's conduction edge over the channel's valence edge is 0.23 eV above one group's measured value, and the barrier for holes is 0.57 eV above one group's measured value. This design may miss by another amount.", "quench_ps": 13.8, "partly_crystallised": false, "strongest_bragg_peak_of_the_cations": 0.244, "barriers_ev": {"electrons": 0.892, "holes": 2.04}, "r2scan_gap_at_one_k_point_ev": 2.929, "largest_force_left_ev_angstrom": 0.069, "structure_from_learned_potential": {"lattice_angstrom": [[9.228, 5.328, 0.0], [-9.228, 5.328, 0.0], [0.0, 0.0, 45.411]], "sites_fractional": [["Si", 0.9965, 0.4994, 0.604], ["Si", 0.1611, 0.8368, 0.6058], ["Si", 0.0047, 0.0101, 0.6024], ["Si", 0.1687, 0.3383, 0.6012], ["Si", 0.3289, 0.6693, 0.6024], ["Si", 0.3337, 0.1704, 0.6032], ["Si", 0.4985, 0.503, 0.6035], ["Si", 0.6614, 0.831, 0.6027], ["Si", 0.5016, 0.0065, 0.6061], ["Si", 0.6657, 0.3374, 0.6033], ["Si", 0.8315, 0.6677, 0.6034], ["Si", 0.8305, 0.1652, 0.6046], ["C", 0.1617, 0.6693, 0.5907], ["C", 0.3327, 0.0011, 0.5916], ["C", 0.17, 0.1713, 0.5882], ["C", 0.3346, 0.5057, 0.5885], ["C", 0.498, 0.8385, 0.5901], ["C", 0.4994, 0.3363, 0.5898], ["C", 0.6659, 0.6675, 0.5896], ["C", 0.8314, 0.9997, 0.5901], ["C", 0.666, 0.1697, 0.5905], ["C", 0.832, 0.5021, 0.5897], ["C", 0.9974, 0.8368, 0.5901], ["C", 0.9969, 0.3331, 0.5901], ["Si", 0.1654, 0.6673, 0.5485], ["Si", 0.3333, 0.9998, 0.5489], ["Si", 0.1675, 0.1672, 0.5473], ["Si", 0.3338, 0.5011, 0.5476], ["Si", 0.4996, 0.8349, 0.5482], ["Si", 0.4997, 0.3338, 0.5481], ["Si", 0.6666, 0.6667, 0.548], ["Si", 0.8328, 0.9997, 0.5482], ["Si", 0.6663, 0.1669, 0.5485], ["Si", 0.8332, 0.5003, 0.5481], ["Si", 0.9995, 0.8337, 0.5483], ["Si", 0.9988, 0.333, 0.5482], ["C", 0.1667, 0.5, 0.5343], ["C", 0.3333, 0.8333, 0.5343], ["C", 0.1667, 1.0, 0.5343], ["C", 0.3333, 0.3333, 0.5343], ["C", 0.5, 0.6667, 0.5343], ["C", 0.5, 0.1667, 0.5343], ["C", 0.6667, 0.5, 0.5343], ["C", 0.8333, 0.8333, 0.5343], ["C", 0.6667, 1.0, 0.5343], ["C", 0.8333, 0.3333, 0.5343], ["C", 0.0, 0.6667, 0.5343], ["C", 0.0, 0.1667, 0.5343], ["Si", 0.1667, 0.5, 0.4926], ["Si", 0.3333, 0.8333, 0.4926], ["Si", 0.1667, 1.0, 0.4926], ["Si", 0.3333, 0.3333, 0.4926], ["Si", 0.5, 0.6667, 0.4926], ["Si", 0.5, 0.1667, 0.4926], ["Si", 0.6667, 0.5, 0.4926], ["Si", 0.8333, 0.8333, 0.4926], ["Si", 0.6667, 1.0, 0.4926], ["Si", 0.8333, 0.3333, 0.4926], ["Si", 0.0, 0.6667, 0.4926], ["Si", 0.0, 0.1667, 0.4926], ["C", 0.1667, 0.6667, 0.4787], ["C", 0.3333, 0.0, 0.4787], ["C", 0.1667, 0.1667, 0.4787], ["C", 0.3333, 0.5, 0.4787], ["C", 0.5, 0.8333, 0.4787], ["C", 0.5, 0.3333, 0.4787], ["C", 0.6667, 0.6667, 0.4787], ["C", 0.8333, 0.0, 0.4787], ["C", 0.6667, 0.1667, 0.4787], ["C", 0.8333, 0.5, 0.4787], ["C", 0.0, 0.8333, 0.4787], ["C", 0.0, 0.3333, 0.4787], ["Si", 0.1667, 0.6667, 0.4371], ["Si", 0.3333, 0.0, 0.4371], ["Si", 0.1667, 0.1667, 0.4371], ["Si", 0.3333, 0.5, 0.4371], ["Si", 0.5, 0.8333, 0.4371], ["Si", 0.5, 0.3333, 0.4371], ["Si", 0.6667, 0.6667, 0.4371], ["Si", 0.8333, 0.0, 0.4371], ["Si", 0.6667, 0.1667, 0.4371], ["Si", 0.8333, 0.5, 0.4371], ["Si", 0.0, 0.8333, 0.4371], ["Si", 0.0, 0.3333, 0.4371], ["C", 1.0, 0.5, 0.4234], ["C", 0.1667, 0.8333, 0.4234], ["C", 0.0, 0.0, 0.4234], ["C", 0.1667, 0.3333, 0.4234], ["C", 0.3333, 0.6667, 0.4234], ["C", 0.3333, 0.1667, 0.4234], ["C", 0.5, 0.5, 0.4234], ["C", 0.6667, 0.8333, 0.4234], ["C", 0.5, 1.0, 0.4234], ["C", 0.6667, 0.3333, 0.4234], ["C", 0.8333, 0.6667, 0.4234], ["C", 0.8333, 0.1667, 0.4234], ["Si", 1.0, 0.5, 0.3817], ["Si", 0.1667, 0.8333, 0.3817], ["Si", 0.0, 0.0, 0.3817], ["Si", 0.1667, 0.3333, 0.3817], ["Si", 0.3333, 0.6667, 0.3817], ["Si", 0.3333, 0.1667, 0.3817], ["Si", 0.5, 0.5, 0.3817], ["Si", 0.6667, 0.8333, 0.3817], ["Si", 0.5, 1.0, 0.3817], ["Si", 0.6667, 0.3333, 0.3817], ["Si", 0.8333, 0.6667, 0.3817], ["Si", 0.8333, 0.1667, 0.3817], ["C", 0.1667, 0.6667, 0.3678], ["C", 0.3333, 0.0, 0.3678], ["C", 0.1667, 0.1667, 0.3678], ["C", 0.3333, 0.5, 0.3678], ["C", 0.5, 0.8333, 0.3678], ["C", 0.5, 0.3333, 0.3678], ["C", 0.6667, 0.6667, 0.3678], ["C", 0.8333, 0.0, 0.3678], ["C", 0.6667, 0.1667, 0.3678], ["C", 0.8333, 0.5, 0.3678], ["C", 0.0, 0.8333, 0.3678], ["C", 0.0, 0.3333, 0.3678], ["H", 0.1667, 0.6667, 0.3442], ["H", 0.3333, 0.0, 0.3442], ["H", 0.1667, 0.1667, 0.3442], ["H", 0.3333, 0.5, 0.3442], ["H", 0.5, 0.8333, 0.3442], ["H", 0.5, 0.3333, 0.3442], ["H", 0.6667, 0.6667, 0.3442], ["H", 0.8333, 0.0, 0.3442], ["H", 0.6667, 0.1667, 0.3442], ["H", 0.8333, 0.5, 0.3442], ["H", 0.0, 0.8333, 0.3442], ["H", 0.0, 0.3333, 0.3442], ["Si", 0.0045, 0.5015, 1.0], ["Si", 0.1705, 0.8356, 0.0003], ["Si", 0.0065, 0.0068, 0.0004], ["Si", 0.1729, 0.335, 0.0015], ["Si", 0.3367, 0.6677, 0.0002], ["Si", 0.3374, 0.168, 0.0005], ["Si", 0.5006, 0.5, 0.9989], ["Si", 0.6684, 0.8328, 0.0001], ["Si", 0.5, 0.9983, 0.9995], ["Si", 0.6721, 0.3372, 0.0008], ["Si", 0.841, 0.6722, 0.9993], ["Si", 0.833, 0.1618, 0.9972], ["C", 0.1703, 0.6686, 0.0137], ["C", 0.3357, 0.0007, 0.014], ["C", 0.1714, 0.1688, 0.0148], ["C", 0.3374, 0.5031, 0.0142], ["C", 0.5018, 0.8335, 0.0141], ["C", 0.5039, 0.3357, 0.0138], ["C", 0.6696, 0.6657, 0.0127], ["C", 0.8364, 0.0004, 0.0135], ["C", 0.6689, 0.1667, 0.0124], ["C", 0.8381, 0.5038, 0.0139], ["C", 0.0047, 0.838, 0.0136], ["C", 0.0006, 0.3311, 0.0125], ["Si", 0.1673, 0.667, 0.0554], ["Si", 0.3336, 1.0, 0.0555], ["Si", 0.1672, 0.1666, 0.0559], ["Si", 0.3344, 0.5009, 0.0556], ["Si", 0.5, 0.8333, 0.0554], ["Si", 0.5005, 0.3339, 0.0554], ["Si", 0.667, 0.666, 0.0549], ["Si", 0.8337, 0.0003, 0.0551], ["Si", 0.6673, 0.1665, 0.0548], ["Si", 0.834, 0.5008, 0.0554], ["Si", 0.0006, 0.8342, 0.0554], ["Si", 0.9993, 0.3322, 0.0548], ["C", 0.1667, 0.5, 0.0692], ["C", 0.3333, 0.8333, 0.0692], ["C", 0.1667, 1.0, 0.0692], ["C", 0.3333, 0.3333, 0.0692], ["C", 0.5, 0.6667, 0.0692], ["C", 0.5, 0.1667, 0.0692], ["C", 0.6667, 0.5, 0.0692], ["C", 0.8333, 0.8333, 0.0692], ["C", 0.6667, 1.0, 0.0692], ["C", 0.8333, 0.3333, 0.0692], ["C", 0.0, 0.6667, 0.0692], ["C", 0.0, 0.1667, 0.0692], ["Si", 0.1667, 0.5, 0.1109], ["Si", 0.3333, 0.8333, 0.1109], ["Si", 0.1667, 1.0, 0.1109], ["Si", 0.3333, 0.3333, 0.1109], ["Si", 0.5, 0.6667, 0.1109], ["Si", 0.5, 0.1667, 0.1109], ["Si", 0.6667, 0.5, 0.1109], ["Si", 0.8333, 0.8333, 0.1109], ["Si", 0.6667, 1.0, 0.1109], ["Si", 0.8333, 0.3333, 0.1109], ["Si", 0.0, 0.6667, 0.1109], ["Si", 0.0, 0.1667, 0.1109], ["C", 0.1667, 0.6667, 0.1248], ["C", 0.3333, 0.0, 0.1248], ["C", 0.1667, 0.1667, 0.1248], ["C", 0.3333, 0.5, 0.1248], ["C", 0.5, 0.8333, 0.1248], ["C", 0.5, 0.3333, 0.1248], ["C", 0.6667, 0.6667, 0.1248], ["C", 0.8333, 0.0, 0.1248], ["C", 0.6667, 0.1667, 0.1248], ["C", 0.8333, 0.5, 0.1248], ["C", 0.0, 0.8333, 0.1248], ["C", 0.0, 0.3333, 0.1248], ["Si", 0.1667, 0.6667, 0.1664], ["Si", 0.3333, 0.0, 0.1664], ["Si", 0.1667, 0.1667, 0.1664], ["Si", 0.3333, 0.5, 0.1664], ["Si", 0.5, 0.8333, 0.1664], ["Si", 0.5, 0.3333, 0.1664], ["Si", 0.6667, 0.6667, 0.1664], ["Si", 0.8333, 0.0, 0.1664], ["Si", 0.6667, 0.1667, 0.1664], ["Si", 0.8333, 0.5, 0.1664], ["Si", 0.0, 0.8333, 0.1664], ["Si", 0.0, 0.3333, 0.1664], ["C", 1.0, 0.5, 0.1801], ["C", 0.1667, 0.8333, 0.1801], ["C", 0.0, 0.0, 0.1801], ["C", 0.1667, 0.3333, 0.1801], ["C", 0.3333, 0.6667, 0.1801], ["C", 0.3333, 0.1667, 0.1801], ["C", 0.5, 0.5, 0.1801], ["C", 0.6667, 0.8333, 0.1801], ["C", 0.5, 1.0, 0.1801], ["C", 0.6667, 0.3333, 0.1801], ["C", 0.8333, 0.6667, 0.1801], ["C", 0.8333, 0.1667, 0.1801], ["Si", 1.0, 0.5, 0.2218], ["Si", 0.1667, 0.8333, 0.2218], ["Si", 0.0, 0.0, 0.2218], ["Si", 0.1667, 0.3333, 0.2218], ["Si", 0.3333, 0.6667, 0.2218], ["Si", 0.3333, 0.1667, 0.2218], ["Si", 0.5, 0.5, 0.2218], ["Si", 0.6667, 0.8333, 0.2218], ["Si", 0.5, 1.0, 0.2218], ["Si", 0.6667, 0.3333, 0.2218], ["Si", 0.8333, 0.6667, 0.2218], ["Si", 0.8333, 0.1667, 0.2218], ["C", 0.1667, 0.6667, 0.2357], ["C", 0.3333, 0.0, 0.2357], ["C", 0.1667, 0.1667, 0.2357], ["C", 0.3333, 0.5, 0.2357], ["C", 0.5, 0.8333, 0.2357], ["C", 0.5, 0.3333, 0.2357], ["C", 0.6667, 0.6667, 0.2357], ["C", 0.8333, 0.0, 0.2357], ["C", 0.6667, 0.1667, 0.2357], ["C", 0.8333, 0.5, 0.2357], ["C", 0.0, 0.8333, 0.2357], ["C", 0.0, 0.3333, 0.2357], ["H", 0.1667, 0.6667, 0.2592], ["H", 0.3333, 0.0, 0.2592], ["H", 0.1667, 0.1667, 0.2592], ["H", 0.3333, 0.5, 0.2592], ["H", 0.5, 0.8333, 0.2592], ["H", 0.5, 0.3333, 0.2592], ["H", 0.6667, 0.6667, 0.2592], ["H", 0.8333, 0.0, 0.2592], ["H", 0.6667, 0.1667, 0.2592], ["H", 0.8333, 0.5, 0.2592], ["H", 0.0, 0.8333, 0.2592], ["H", 0.0, 0.3333, 0.2592], ["Hf", 0.8573, 0.4985, 0.936], ["O", 0.0059, 0.1204, 0.8561], ["O", 0.6634, 0.3443, 0.64], ["O", 0.3028, 0.4588, 0.6869], ["Hf", 0.523, 0.544, 0.8198], ["O", 0.8341, 0.663, 0.6406], ["O", 0.5765, 0.8963, 0.8525], ["O", 0.0453, 0.2391, 0.6912], ["Hf", 0.5051, 0.3194, 0.9367], ["Hf", 0.6877, 0.9794, 0.6683], ["Hf", 0.2918, 0.1112, 0.8879], ["O", 0.9996, 0.5973, 0.8364], ["O", 0.5175, 0.0268, 0.6435], ["Al", 0.0508, 0.6813, 0.7226], ["Hf", 0.7874, 0.275, 0.7264], ["O", 0.8193, 0.1367, 0.9613], ["O", 0.3311, 0.384, 0.802], ["O", 0.1114, 0.323, 0.9166], ["Hf", 0.7055, 0.8522, 0.7868], ["O", 0.11, 0.1252, 0.7448], ["O", 0.5054, 0.8094, 0.6925], ["O", 0.1156, 0.0542, 0.9132], ["O", 0.9577, 0.6802, 0.9086], ["O", 0.2765, 0.6445, 0.907], ["Hf", 0.138, 0.2874, 0.7738], ["O", 0.5086, 0.6198, 0.9076], ["O", 0.8486, 0.4201, 0.7992], ["O", 0.6751, 0.489, 0.9144], ["O", 0.8719, 0.3821, 0.9071], ["O", 0.4845, 0.9804, 0.9638], ["O", 0.8181, 0.1093, 0.8944], ["O", 0.0325, 0.8362, 0.801], ["Hf", 0.0179, 0.9514, 0.8333], ["O", 0.8125, 0.138, 0.6403], ["O", 0.7872, 0.2396, 0.8388], ["O", 0.9466, 0.6896, 0.6922], ["O", 0.193, 0.8686, 0.7302], ["O", 0.4842, 0.488, 0.9626], ["O", 0.3197, 0.2429, 0.8537], ["Hf", 0.4414, 0.7078, 0.8746], ["O", 0.2073, 0.6559, 0.7143], ["Hf", 0.3558, 0.1938, 0.8084], ["Hf", 0.381, 0.8497, 0.7253], ["Hf", 0.1073, 0.747, 0.8678], ["O", 0.8271, 0.9138, 0.6834], ["O", 0.5296, 0.8869, 0.9119], ["O", 0.3301, 0.3109, 0.9175], ["Hf", 0.8443, 0.4951, 0.6683], ["O", 0.412, 0.8557, 0.7677], ["O", 0.3239, 0.6669, 0.6384], ["O", 0.9453, 0.6188, 0.7539], ["Hf", 0.3248, 0.5037, 0.9317], ["O", 0.3431, 0.1734, 0.9647], ["O", 0.6813, 0.3257, 0.6935], ["Hf", 0.1384, 0.4368, 0.7133], ["O", 0.9669, 0.268, 0.7438], ["O", 0.6238, 0.6575, 0.8563], ["O", 0.0478, 0.388, 0.8624], ["O", 0.7494, 0.094, 0.7066], ["Hf", 0.1776, 0.3202, 0.8419], ["O", 0.3419, 0.179, 0.64], ["Al", 0.9569, 0.4124, 0.8304], ["Hf", 0.4433, 0.6322, 0.6646], ["O", 0.139, 0.8446, 0.6414], ["O", 0.5034, 0.7139, 0.8029], ["O", 0.6608, 0.0187, 0.8012], ["O", 0.0036, 0.506, 0.9644], ["O", 0.824, 0.8524, 0.9167], ["O", 0.635, 0.8135, 0.639], ["O", 0.1929, 0.3358, 0.966], ["Hf", 0.3469, 0.8329, 0.9344], ["O", 0.1736, 0.8388, 0.9634], ["O", 0.0264, 0.0245, 0.9637], ["O", 0.0996, 0.0216, 0.694], ["O", 0.1808, 0.3405, 0.6362], ["O", 0.4388, 0.0442, 0.7055], ["O", 0.2498, 0.4524, 0.7484], ["Hf", 0.895, 0.6306, 0.7941], ["O", 0.0294, 0.0346, 0.6383], ["O", 0.7968, 0.9236, 0.7491], ["O", 0.9787, 0.4898, 0.6401], ["O", 0.2992, 0.7665, 0.8486], ["Hf", 0.9301, 0.0577, 0.7185], ["O", 0.1956, 0.9581, 0.8543], ["Hf", 0.7406, 0.6739, 0.8917], ["O", 0.8683, 0.6877, 0.9631], ["Hf", 0.0293, 0.8614, 0.9349], ["O", 0.3323, 0.6624, 0.9631], ["O", 0.5011, 0.5144, 0.6395], ["O", 0.9213, 0.7766, 0.862], ["Hf", 0.7839, 0.0587, 0.8502], ["O", 0.3665, 0.2385, 0.6947], ["Hf", 0.7257, 0.9709, 0.9313], ["Hf", 0.2675, 0.0832, 0.7281], ["O", 0.715, 0.6577, 0.7941], ["O", 0.3599, 0.1622, 0.7658], ["Hf", 0.2012, 0.23, 0.6682], ["O", 0.4743, 0.1695, 0.9075], ["O", 0.8237, 0.9266, 0.8222], ["O", 0.2231, 0.8845, 0.9075], ["O", 0.6579, 0.2257, 0.7589], ["Al", 0.147, 0.1982, 0.9381], ["Hf", 0.982, 0.8582, 0.6649], ["Hf", 0.6622, 0.2296, 0.8019], ["O", 0.4516, 0.0708, 0.817], ["Al", 0.9646, 0.2987, 0.8959], ["O", 0.0615, 0.3514, 0.8081], ["Hf", 0.4972, 0.1854, 0.6706], ["Hf", 0.4426, 0.8749, 0.8132], ["O", 0.3507, 0.5229, 0.8503], ["O", 0.951, 0.458, 0.7048], ["O", 0.5645, 0.3616, 0.8129], ["O", 0.6794, 0.352, 0.9641], ["O", 0.663, 0.833, 0.9648], ["O", 0.1376, 0.1378, 0.807]]}, "structure_after_r2scan": {"lattice_angstrom": [[9.228, 5.328, 0.0], [-9.228, 5.328, 0.0], [0.0, 0.0, 45.411]], "sites_fractional": [["Si", 0.9964, 0.4972, 0.604], ["Si", 0.1612, 0.8346, 0.6056], ["Si", 0.0034, 0.0069, 0.6025], ["Si", 0.1675, 0.3353, 0.6015], ["Si", 0.3281, 0.6665, 0.6025], ["Si", 0.3333, 0.1681, 0.6031], ["Si", 0.4978, 0.5008, 0.6034], ["Si", 0.6606, 0.8287, 0.6028], ["Si", 0.5008, 0.004, 0.6059], ["Si", 0.6653, 0.3353, 0.6034], ["Si", 0.8308, 0.6652, 0.6036], ["Si", 0.8296, 0.1627, 0.6047], ["C", 0.1617, 0.6673, 0.5907], ["C", 0.3322, 0.9993, 0.5914], ["C", 0.169, 0.1689, 0.5883], ["C", 0.3333, 0.503, 0.5886], ["C", 0.4972, 0.836, 0.5902], ["C", 0.499, 0.3345, 0.5898], ["C", 0.6655, 0.6656, 0.5897], ["C", 0.8306, 0.9977, 0.5902], ["C", 0.6656, 0.168, 0.5905], ["C", 0.8318, 0.5002, 0.5897], ["C", 0.9968, 0.8345, 0.5901], ["C", 0.9965, 0.331, 0.5902], ["Si", 0.1654, 0.6669, 0.5485], ["Si", 0.3333, 0.9994, 0.5488], ["Si", 0.1674, 0.1669, 0.5475], ["Si", 0.3337, 0.5006, 0.5477], ["Si", 0.4994, 0.8345, 0.5483], ["Si", 0.4997, 0.3335, 0.5481], ["Si", 0.6667, 0.6665, 0.548], ["Si", 0.8327, 0.9994, 0.5483], ["Si", 0.6663, 0.1667, 0.5486], ["Si", 0.833, 0.5, 0.5481], ["Si", 0.9992, 0.8332, 0.5483], ["Si", 0.9987, 0.3326, 0.5483], ["C", 0.1667, 0.5, 0.5343], ["C", 0.3333, 0.8333, 0.5343], ["C", 0.1667, 1.0, 0.5343], ["C", 0.3333, 0.3333, 0.5343], ["C", 0.5, 0.6667, 0.5343], ["C", 0.5, 0.1667, 0.5343], ["C", 0.6667, 0.5, 0.5343], ["C", 0.8333, 0.8333, 0.5343], ["C", 0.6667, 1.0, 0.5343], ["C", 0.8333, 0.3333, 0.5343], ["C", 0.0, 0.6667, 0.5343], ["C", 0.0, 0.1667, 0.5343], ["Si", 0.1667, 0.5, 0.4926], ["Si", 0.3333, 0.8333, 0.4926], ["Si", 0.1667, 1.0, 0.4926], ["Si", 0.3333, 0.3333, 0.4926], ["Si", 0.5, 0.6667, 0.4926], ["Si", 0.5, 0.1667, 0.4926], ["Si", 0.6667, 0.5, 0.4926], ["Si", 0.8333, 0.8333, 0.4926], ["Si", 0.6667, 1.0, 0.4926], ["Si", 0.8333, 0.3333, 0.4926], ["Si", 0.0, 0.6667, 0.4926], ["Si", 0.0, 0.1667, 0.4926], ["C", 0.1667, 0.6667, 0.4787], ["C", 0.3333, 0.0, 0.4787], ["C", 0.1667, 0.1667, 0.4787], ["C", 0.3333, 0.5, 0.4787], ["C", 0.5, 0.8333, 0.4787], ["C", 0.5, 0.3333, 0.4787], ["C", 0.6667, 0.6667, 0.4787], ["C", 0.8333, 0.0, 0.4787], ["C", 0.6667, 0.1667, 0.4787], ["C", 0.8333, 0.5, 0.4787], ["C", 0.0, 0.8333, 0.4787], ["C", 0.0, 0.3333, 0.4787], ["Si", 0.1667, 0.6667, 0.4371], ["Si", 0.3333, 0.0, 0.4371], ["Si", 0.1667, 0.1667, 0.4371], ["Si", 0.3333, 0.5, 0.4371], ["Si", 0.5, 0.8333, 0.4371], ["Si", 0.5, 0.3333, 0.4371], ["Si", 0.6667, 0.6667, 0.4371], ["Si", 0.8333, 0.0, 0.4371], ["Si", 0.6667, 0.1667, 0.4371], ["Si", 0.8333, 0.5, 0.4371], ["Si", 0.0, 0.8333, 0.4371], ["Si", 0.0, 0.3333, 0.4371], ["C", 1.0, 0.5, 0.4234], ["C", 0.1667, 0.8333, 0.4234], ["C", 0.0, 0.0, 0.4234], ["C", 0.1667, 0.3333, 0.4234], ["C", 0.3333, 0.6667, 0.4234], ["C", 0.3333, 0.1667, 0.4234], ["C", 0.5, 0.5, 0.4234], ["C", 0.6667, 0.8333, 0.4234], ["C", 0.5, 1.0, 0.4234], ["C", 0.6667, 0.3333, 0.4234], ["C", 0.8333, 0.6667, 0.4234], ["C", 0.8333, 0.1667, 0.4234], ["Si", 1.0, 0.5, 0.3817], ["Si", 0.1667, 0.8333, 0.3817], ["Si", 0.0, 0.0, 0.3817], ["Si", 0.1667, 0.3333, 0.3817], ["Si", 0.3333, 0.6667, 0.3817], ["Si", 0.3333, 0.1667, 0.3817], ["Si", 0.5, 0.5, 0.3817], ["Si", 0.6667, 0.8333, 0.3817], ["Si", 0.5, 1.0, 0.3817], ["Si", 0.6667, 0.3333, 0.3817], ["Si", 0.8333, 0.6667, 0.3817], ["Si", 0.8333, 0.1667, 0.3817], ["C", 0.1667, 0.6667, 0.3678], ["C", 0.3333, 0.0, 0.3678], ["C", 0.1667, 0.1667, 0.3678], ["C", 0.3333, 0.5, 0.3678], ["C", 0.5, 0.8333, 0.3678], ["C", 0.5, 0.3333, 0.3678], ["C", 0.6667, 0.6667, 0.3678], ["C", 0.8333, 0.0, 0.3678], ["C", 0.6667, 0.1667, 0.3678], ["C", 0.8333, 0.5, 0.3678], ["C", 0.0, 0.8333, 0.3678], ["C", 0.0, 0.3333, 0.3678], ["H", 0.1667, 0.6667, 0.3442], ["H", 0.3333, 0.0, 0.3442], ["H", 0.1667, 0.1667, 0.3442], ["H", 0.3333, 0.5, 0.3442], ["H", 0.5, 0.8333, 0.3442], ["H", 0.5, 0.3333, 0.3442], ["H", 0.6667, 0.6667, 0.3442], ["H", 0.8333, 0.0, 0.3442], ["H", 0.6667, 0.1667, 0.3442], ["H", 0.8333, 0.5, 0.3442], ["H", 0.0, 0.8333, 0.3442], ["H", 0.0, 0.3333, 0.3442], ["Si", 0.0024, 0.4988, 0.9999], ["Si", 0.1687, 0.8333, 0.0004], ["Si", 0.004, 0.0041, 0.0005], ["Si", 0.1707, 0.3325, 0.0014], ["Si", 0.335, 0.6652, 0.0003], ["Si", 0.3347, 0.1653, 0.0006], ["Si", 0.4987, 0.4976, 0.9989], ["Si", 0.6667, 0.8307, 0.0001], ["Si", 0.4983, 0.9959, 0.9995], ["Si", 0.6699, 0.3342, 0.0008], ["Si", 0.8388, 0.6694, 0.9993], ["Si", 0.8312, 0.1597, 0.9973], ["C", 0.1686, 0.6664, 0.0136], ["C", 0.3342, 0.9988, 0.014], ["C", 0.1692, 0.1665, 0.0148], ["C", 0.3355, 0.5007, 0.0141], ["C", 0.5005, 0.8316, 0.014], ["C", 0.502, 0.3333, 0.0137], ["C", 0.668, 0.6638, 0.0126], ["C", 0.8346, 0.9984, 0.0135], ["C", 0.6673, 0.1647, 0.0124], ["C", 0.8363, 0.5013, 0.0138], ["C", 0.0029, 0.8357, 0.0135], ["C", 0.9993, 0.3292, 0.0125], ["Si", 0.1671, 0.6667, 0.0553], ["Si", 0.3334, 0.9997, 0.0554], ["Si", 0.1669, 0.1663, 0.0558], ["Si", 0.3341, 0.5005, 0.0555], ["Si", 0.4998, 0.8329, 0.0554], ["Si", 0.5003, 0.3336, 0.0553], ["Si", 0.6668, 0.6657, 0.0548], ["Si", 0.8336, 0.0, 0.0551], ["Si", 0.6668, 0.1659, 0.0548], ["Si", 0.8337, 0.5004, 0.0553], ["Si", 0.0004, 0.8339, 0.0553], ["Si", 0.999, 0.3318, 0.0548], ["C", 0.1667, 0.5, 0.0692], ["C", 0.3333, 0.8333, 0.0692], ["C", 0.1667, 1.0, 0.0692], ["C", 0.3333, 0.3333, 0.0692], ["C", 0.5, 0.6667, 0.0692], ["C", 0.5, 0.1667, 0.0692], ["C", 0.6667, 0.5, 0.0692], ["C", 0.8333, 0.8333, 0.0692], ["C", 0.6667, 1.0, 0.0692], ["C", 0.8333, 0.3333, 0.0692], ["C", 0.0, 0.6667, 0.0692], ["C", 0.0, 0.1667, 0.0692], ["Si", 0.1667, 0.5, 0.1109], ["Si", 0.3333, 0.8333, 0.1109], ["Si", 0.1667, 1.0, 0.1109], ["Si", 0.3333, 0.3333, 0.1109], ["Si", 0.5, 0.6667, 0.1109], ["Si", 0.5, 0.1667, 0.1109], ["Si", 0.6667, 0.5, 0.1109], ["Si", 0.8333, 0.8333, 0.1109], ["Si", 0.6667, 1.0, 0.1109], ["Si", 0.8333, 0.3333, 0.1109], ["Si", 0.0, 0.6667, 0.1109], ["Si", 0.0, 0.1667, 0.1109], ["C", 0.1667, 0.6667, 0.1248], ["C", 0.3333, 0.0, 0.1248], ["C", 0.1667, 0.1667, 0.1248], ["C", 0.3333, 0.5, 0.1248], ["C", 0.5, 0.8333, 0.1248], ["C", 0.5, 0.3333, 0.1248], ["C", 0.6667, 0.6667, 0.1248], ["C", 0.8333, 0.0, 0.1248], ["C", 0.6667, 0.1667, 0.1248], ["C", 0.8333, 0.5, 0.1248], ["C", 0.0, 0.8333, 0.1248], ["C", 0.0, 0.3333, 0.1248], ["Si", 0.1667, 0.6667, 0.1664], ["Si", 0.3333, 0.0, 0.1664], ["Si", 0.1667, 0.1667, 0.1664], ["Si", 0.3333, 0.5, 0.1664], ["Si", 0.5, 0.8333, 0.1664], ["Si", 0.5, 0.3333, 0.1664], ["Si", 0.6667, 0.6667, 0.1664], ["Si", 0.8333, 0.0, 0.1664], ["Si", 0.6667, 0.1667, 0.1664], ["Si", 0.8333, 0.5, 0.1664], ["Si", 0.0, 0.8333, 0.1664], ["Si", 0.0, 0.3333, 0.1664], ["C", 1.0, 0.5, 0.1801], ["C", 0.1667, 0.8333, 0.1801], ["C", 0.0, 0.0, 0.1801], ["C", 0.1667, 0.3333, 0.1801], ["C", 0.3333, 0.6667, 0.1801], ["C", 0.3333, 0.1667, 0.1801], ["C", 0.5, 0.5, 0.1801], ["C", 0.6667, 0.8333, 0.1801], ["C", 0.5, 1.0, 0.1801], ["C", 0.6667, 0.3333, 0.1801], ["C", 0.8333, 0.6667, 0.1801], ["C", 0.8333, 0.1667, 0.1801], ["Si", 1.0, 0.5, 0.2218], ["Si", 0.1667, 0.8333, 0.2218], ["Si", 0.0, 0.0, 0.2218], ["Si", 0.1667, 0.3333, 0.2218], ["Si", 0.3333, 0.6667, 0.2218], ["Si", 0.3333, 0.1667, 0.2218], ["Si", 0.5, 0.5, 0.2218], ["Si", 0.6667, 0.8333, 0.2218], ["Si", 0.5, 1.0, 0.2218], ["Si", 0.6667, 0.3333, 0.2218], ["Si", 0.8333, 0.6667, 0.2218], ["Si", 0.8333, 0.1667, 0.2218], ["C", 0.1667, 0.6667, 0.2357], ["C", 0.3333, 0.0, 0.2357], ["C", 0.1667, 0.1667, 0.2357], ["C", 0.3333, 0.5, 0.2357], ["C", 0.5, 0.8333, 0.2357], ["C", 0.5, 0.3333, 0.2357], ["C", 0.6667, 0.6667, 0.2357], ["C", 0.8333, 0.0, 0.2357], ["C", 0.6667, 0.1667, 0.2357], ["C", 0.8333, 0.5, 0.2357], ["C", 0.0, 0.8333, 0.2357], ["C", 0.0, 0.3333, 0.2357], ["H", 0.1667, 0.6667, 0.2592], ["H", 0.3333, 0.0, 0.2592], ["H", 0.1667, 0.1667, 0.2592], ["H", 0.3333, 0.5, 0.2592], ["H", 0.5, 0.8333, 0.2592], ["H", 0.5, 0.3333, 0.2592], ["H", 0.6667, 0.6667, 0.2592], ["H", 0.8333, 0.0, 0.2592], ["H", 0.6667, 0.1667, 0.2592], ["H", 0.8333, 0.5, 0.2592], ["H", 0.0, 0.8333, 0.2592], ["H", 0.0, 0.3333, 0.2592], ["Hf", 0.8533, 0.4912, 0.9362], ["O", 0.002, 0.1095, 0.8558], ["O", 0.664, 0.3417, 0.6401], ["O", 0.3039, 0.4549, 0.6868], ["Hf", 0.5202, 0.5324, 0.8198], ["O", 0.8342, 0.6597, 0.6407], ["O", 0.5734, 0.8838, 0.8528], ["O", 0.0477, 0.2322, 0.6918], ["Hf", 0.5008, 0.3131, 0.9369], ["Hf", 0.6893, 0.9757, 0.6685], ["Hf", 0.2885, 0.1023, 0.8881], ["O", 0.9976, 0.5877, 0.836], ["O", 0.5152, 0.0225, 0.6433], ["Al", 0.0535, 0.6744, 0.7226], ["Hf", 0.79, 0.2697, 0.7266], ["O", 0.8176, 0.1343, 0.9613], ["O", 0.3276, 0.3726, 0.8021], ["O", 0.1046, 0.3124, 0.9167], ["Hf", 0.7022, 0.8394, 0.7868], ["O", 0.11, 0.1155, 0.7448], ["O", 0.5064, 0.8057, 0.6926], ["O", 0.1137, 0.0478, 0.9134], ["O", 0.9536, 0.6737, 0.9089], ["O", 0.2719, 0.637, 0.9072], ["Hf", 0.1383, 0.278, 0.7738], ["O", 0.5039, 0.6105, 0.9075], ["O", 0.845, 0.4091, 0.7989], ["O", 0.6705, 0.4803, 0.9144], ["O", 0.8702, 0.3777, 0.9068], ["O", 0.4823, 0.9768, 0.9637], ["O", 0.8138, 0.1026, 0.8939], ["O", 0.0303, 0.8253, 0.8011], ["Hf", 0.0137, 0.9404, 0.8333], ["O", 0.8113, 0.135, 0.6404], ["O", 0.7844, 0.2291, 0.8385], ["O", 0.9497, 0.6843, 0.6924], ["O", 0.1941, 0.8621, 0.7303], ["O", 0.4812, 0.4835, 0.9626], ["O", 0.3157, 0.2334, 0.8537], ["Hf", 0.4346, 0.6971, 0.8749], ["O", 0.2095, 0.649, 0.715], ["Hf", 0.3522, 0.181, 0.8087], ["Hf", 0.3822, 0.8444, 0.7251], ["Hf", 0.1031, 0.7382, 0.868], ["O", 0.8284, 0.9092, 0.6833], ["O", 0.5259, 0.8789, 0.9122], ["O", 0.3268, 0.3054, 0.9174], ["Hf", 0.8456, 0.4898, 0.6684], ["O", 0.414, 0.8468, 0.7673], ["O", 0.3232, 0.6618, 0.6385], ["O", 0.9477, 0.6092, 0.7539], ["Hf", 0.3203, 0.4969, 0.9321], ["O", 0.3367, 0.1689, 0.9647], ["O", 0.6829, 0.3195, 0.6937], ["Hf", 0.1413, 0.4304, 0.7137], ["O", 0.9682, 0.2613, 0.744], ["O", 0.6219, 0.6433, 0.8562], ["O", 0.0442, 0.3785, 0.8621], ["O", 0.7532, 0.0903, 0.7066], ["Hf", 0.1744, 0.3108, 0.8418], ["O", 0.3415, 0.1748, 0.6399], ["Al", 0.9537, 0.4022, 0.83], ["Hf", 0.4438, 0.6292, 0.6645], ["O", 0.1401, 0.8404, 0.6412], ["O", 0.5007, 0.7019, 0.8028], ["O", 0.6586, 0.0066, 0.8018], ["O", 0.0004, 0.5009, 0.9643], ["O", 0.8178, 0.8459, 0.9161], ["O", 0.6348, 0.8103, 0.6391], ["O", 0.1907, 0.3312, 0.9658], ["Hf", 0.3443, 0.8276, 0.9348], ["O", 0.1708, 0.8349, 0.9634], ["O", 0.0223, 0.0197, 0.9636], ["O", 0.1027, 0.0158, 0.6938], ["O", 0.1787, 0.3351, 0.6366], ["O", 0.4384, 0.038, 0.7048], ["O", 0.2529, 0.4416, 0.7483], ["Hf", 0.8937, 0.6205, 0.794], ["O", 0.0267, 0.0275, 0.6385], ["O", 0.7981, 0.916, 0.7495], ["O", 0.9794, 0.4874, 0.64], ["O", 0.2951, 0.7566, 0.8486], ["Hf", 0.9303, 0.0495, 0.7186], ["O", 0.1924, 0.9487, 0.8541], ["Hf", 0.7361, 0.6648, 0.8922], ["O", 0.8656, 0.6828, 0.963], ["Hf", 0.0254, 0.8548, 0.9353], ["O", 0.3311, 0.6593, 0.9632], ["O", 0.4988, 0.5104, 0.6394], ["O", 0.918, 0.7658, 0.8618], ["Hf", 0.7797, 0.0477, 0.85], ["O", 0.3686, 0.235, 0.6947], ["Hf", 0.7228, 0.9669, 0.9316], ["Hf", 0.2696, 0.0776, 0.7278], ["O", 0.7122, 0.6456, 0.7937], ["O", 0.3598, 0.1569, 0.7658], ["Hf", 0.2022, 0.2254, 0.6681], ["O", 0.4703, 0.1621, 0.9078], ["O", 0.8195, 0.9142, 0.8222], ["O", 0.2193, 0.8769, 0.9072], ["O", 0.6585, 0.2119, 0.7589], ["Al", 0.1445, 0.1913, 0.9385], ["Hf", 0.9844, 0.8525, 0.665], ["Hf", 0.6589, 0.2183, 0.8019], ["O", 0.4469, 0.0574, 0.8163], ["Al", 0.9599, 0.291, 0.8958], ["O", 0.0582, 0.3408, 0.8078], ["Hf", 0.4983, 0.1821, 0.6704], ["Hf", 0.4401, 0.8626, 0.8132], ["O", 0.3476, 0.5137, 0.8501], ["O", 0.9537, 0.4516, 0.7044], ["O", 0.5606, 0.3487, 0.8129], ["O", 0.6752, 0.3467, 0.9641], ["O", 0.6619, 0.8301, 0.9647], ["O", 0.1344, 0.1265, 0.8069]]}, "definitions": "The barrier for holes is the channel's valence edge less the insulator's, and that for electrons is the insulator's conduction edge less the channel's. By our own rule, the glass's valence edge passes over one filled level for every 20 anions, which in oxides usually puts it 0.2 to 0.7 eV under the highest, and with nitrogen can put it further. Its conduction edge passes over up to as many empty levels that are spread over fewer than ten atoms.", "run_times": ["r²SCAN and HSE06 on the channel's crystal (8 atoms): 8 s on 16 vCPUs (Intel Xeon).", "melt, quench and vibrations of the glass with PET-MAD, 6 runs (103 atoms): 2,058 to 2,235 s each on 4 vCPUs (AMD EPYC).", "r²SCAN relaxation of the glass in the DFT code, 6 runs (103 atoms): 117 to 565 s each on 16 vCPUs (AMD EPYC, Intel Xeon).", "levels of the glass in the DFT code, once with HSE06 and twice with dielectric-dependent PBE0, 6 runs (103 atoms): 446 to 1,844 s each on 16 vCPUs (AMD EPYC, Intel Xeon).", "melt and quench of the insulator on the channel with PET-MAD, 10 runs (283 atoms): 1,104 to 4,761 s each on 16 vCPUs (AMD EPYC, Intel Xeon).", "r²SCAN relaxation of the stack in the DFT code, 10 runs (379 atoms): 245 to 524 s each on 16 vCPUs (AMD EPYC, Intel Xeon)."]}